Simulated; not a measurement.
{"formula": "Ru2Ge3", "space_group": "P-4c2", "property": "an insulator's quasiparticle gap, as photoemission measures it", "method": {"name": "G₀W₀, starting from the crystal as relaxed in r²SCAN", "program": "dft", "settings": {"start": "r²SCAN"}, "as_run": ["G₀W₀ from r²SCAN, by the DFT code, on the structure that r²SCAN relaxed in the DFT code, with the screening's full dependence on frequency and without spin–orbit coupling or phonons."], "by_quantity": ["band gap, least direct gap: G₀W₀ from r²SCAN"], "in_general": "One step of many-body perturbation theory corrects a starting functional's band edges for screened exchange and correlation. Excitons, phonons and spin–orbit coupling, which usually lower absorption edges, are left out. Started from r²SCAN it averaged 0.1 eV above 24 simple solids' measured gaps, and started from HSE06 0.3, scattering by 0.2. Those tests extrapolated the basis, where this calculation takes the DFT code's correction for it, and their errors needn't hold where compact d or f levels form a band edge. The DFT code calculates the quasiparticle levels. Our own scripts extrapolate them in k-points, apply the DFT code's correction for the incomplete basis, interpolate the corrections onto the crystal's denser bands, and for heavy atoms may estimate spin–orbit coupling from its effect in r²SCAN."}, "notes": ["G₀W₀ from r²SCAN, by the DFT code, on the structure that r²SCAN relaxed in the DFT code, with the screening's full dependence on frequency and without spin–orbit coupling or phonons."], "caution": "Some of these results are doubtful; see the notes after them.", "structure": {"cell": {"a": 5.736, "c": 9.278}, "sites": [["Ru", "2a", 0, 0, 0.25], ["Ru", "2d", 0.5, 0.5, 0], ["Ru", "4i", 0, 0.5, 0.1233], ["Ge", "4e", 0.3265, 0.3265, 0.25], ["Ge", "8j", 0.1517, 0.2823, 0.9143]], "relaxed_in": "r²SCAN", "starting_structure": "a calculated one from the Materials Project"}, "values": {"band_gap_by_G₀W₀_from_r²SCAN_in_eV": 0.61, "least_direct_gap_by_G₀W₀_from_r²SCAN_in_eV": 0.61, "excess_of_the_least_direct_gap_over_the_band_gap_by_G₀W₀_from_r²SCAN_in_eV": 0}, "notes_on_the_results": {"notes": ["Band gap by G₀W₀: 0.61 eV, direct, at Γ. Other k-points, in another valley or along a flat band, lie so near an edge in energy that whether the gap is direct is too close to tell. Taken at face value, the conduction band is 0.03 eV higher at Z than at Γ.", "In r²SCAN, G₀W₀'s two edge states lie 0.46 eV apart. With bare exact exchange in place of r²SCAN's exchange and correlation they would lie 4.4 eV apart, so screening takes back 3.8 eV. The quasiparticles' weights Z are 0.79 at the top and 0.74 at the bottom.", "Convergence: 32 k-points, with the screening and the empty bands cut off at 100 eV, give an unconverged 1.03 eV between the final edge states. Extrapolating the mesh, from 18 and 32 points, changes that by 0.00 eV. The DFT code's own correction for the incomplete basis, taken from two further runs on that finer mesh, one without it and one with it and with the program's own choice of bands and screening cutoff, changes those states' separation by −0.42 eV. The numerical error is about ±0.25 eV, mostly from the basis. That error's share from the basis isn't measured for this crystal, but is taken as 40% of the correction, and at least 0.25 eV.", "The compact d levels of Ru converge very slowly with the basis in GW, so where they form a band edge, the gap rests on the DFT code's correction for that basis, and may be off by a few tenths of an eV. But its accuracy isn't established for Ru, where the error may be larger. Spin–orbit coupling changes r²SCAN's gap by under 0.02 eV."], "on_the_method": {"caveats": ["The compact d levels of Ru converge very slowly with the basis in GW, so where they form a band edge, the gap rests on the DFT code's correction for that basis, and may be off by a few tenths of an eV. But its accuracy isn't established for Ru, where the error may be larger.", "The numerical error is about ±0.25 eV, mostly from the basis. That error's share from the basis isn't measured for this crystal, but is taken as 40% of the correction, and at least 0.25 eV."], "uncertainty_of_the_calculation": {"band gap": "0.25 eV"}}}, "run_times": {"this_calculation": ["G₀W₀@r²SCAN quasiparticle energies with their ground state, 2 runs (20 atoms, 841 bands, 100 eV screening cutoff): 33 s (18 k-points) and 96 s (32 k-points) on 16 vCPUs.", "G₀W₀@r²SCAN quasiparticle energies without the basis correction, with their ground state (20 atoms, 32 k-points, 841 bands, 100 eV screening cutoff): 2.3 min on 16 vCPUs (Intel Xeon).", "G₀W₀@r²SCAN quasiparticle energies with the basis correction, with their ground state (20 atoms, 32 k-points, 593 bands, 100 eV screening cutoff): 2.8 min on 16 vCPUs (Intel Xeon).", "r²SCAN single point with band energies, 2 runs (20 atoms, 72 k-points): 16 s (bands at 1 k-point) and 21 s (bands at 7 k-points) on 4 vCPUs (AMD EPYC).", "r²SCAN+SOC single point with band energies (20 atoms, 75 k-points, with a search for the band edges over many further k-points): 37 s on 16 vCPUs (AMD EPYC).", "Together these used 2.1 vCPU-hours."]}}